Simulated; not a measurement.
{"step": "H2* → 2 H*", "covered_by": "C6H6*, 4 in the cell, or 2.3 a nm²", "abbreviations": {"C6H6": "benzene, C6H6"}, "face": "Mo(110)", "about": "Part of a network of reactions for the thermal atomic layer deposition of Mo on itself. The slab was cut from the crystal at rev-vdW-DF2's lattice (a = 3.149 Å), and is 6.7 Å thick, with its lowest 50% of atoms held. In rev-vdW-DF2's tests of this slab with Cl, CO and an adatom, a finer k-mesh than the energies' moved an energy of adsorption by up to 0.03 eV (1.5%), a wider cell (where the site was the same) by 0.02 eV (0.8%), and more held layers by 0.02 eV (0.9%), where the percentages are of those energies' mean size. ", "method": "Plane-wave PAW DFT in our DFT code. rev-vdW-DF2 made the structures and vibrations, from starts that learned potentials proposed, and r²SCAN+rVV10, optB88-vdW and RPBE are single points on those structures. optB88-vdW is close kin to rev-vdW-DF2, so their agreement shows little. RPBE has no dispersion, so it binds large fragments too weakly, to the slab and to each other. A star marks what is adsorbed. Energies are electronic, with no zero-point energy unless they say so. PET-MAD ran with D3 dispersion. The slab is Mo100, with its lowest 50 atoms held, in a cell of 1.75 nm² by 22.5 Å, with a dipole correction. Its k-mesh is 2×2 shifted for structures and 3×3 for energies, which are extrapolated from a Gaussian smearing of 0.2 eV. Each energy had a search for lower electronic states. rev-vdW-DF2's also tested for a magnet, and the other methods have spin only where it found one. In a bond or a structure the slab's atoms are marked (s) and the layer's (l), and z is from the slab's highest atom under the layer alone. Atoms count as bonded within 1.22 times the sum of their covalent radii plus 0.1 Å, and hollows of different stacking aren't told apart. Wavenumbers are with the slab held still, so by the reduced mass the stretch of a bond to one of its atoms is too low, by up to about half where that atom is much the lighter. The layer is held still too, so the stretch of a heavy atom's bond to one of its light atoms can be several times too low. The layer's copies are spectators, and whatever the equation names is added to them. Every structure has that same count, which stay whole on the slab but are arranged anew, and its energy is taken against the layer alone, as its own search arranged it, which needn't be the lowest way. What is added can squeeze the spectators into the rest of a small cell, which can cost more than on a wide face at this coverage. Only a metal atom that is added, bare or in a complex, may bond to spectators, and not if one of its ligands is their like. Any other bond to one counts as another species, and so as another step. Whether such a layer would form, or last at a process's temperature, isn't tested here. Each reactant and product is at its lowest found, in a cell of its own with the whole layer. But H2* was sought by landing the free molecule, so a lower form may lie behind a barrier. A path may pass through such a form, and the values still count from the given one.", "the_layer_alone_in_rev-vdW-DF2": {"copies_by_their_bonds": {"C to 1 Mo (×3); C to 2 Mo (×2); C to 3 Mo": 2, "C to 1 Mo (×4); C to 2 Mo (×2)": 2}}, "search": "The learned potential PET-MAD began 18 scans and 40 guesses with the bonds half made, tried tops in 112 further arrangements of the spectators, and refined the lowest. DFT tried 3 of its lowest paths, and a lower one may exist. Moves between sites, of the spectators too, are taken to be faster than the step.", "known_errors": ["Against 15 barriers of small molecules on Ru, Rh, Ir and NiAl, derived from measurements (three are those of functionals that match molecular beams, one of them RPBE), the mean absolute error was 0.41 eV (46% of the mean size) in rev-vdW-DF2, 0.50 (55%) in r²SCAN+rVV10, 0.35 (39%) in optB88-vdW and 0.16 (18%) in RPBE. On average rev-vdW-DF2 put the 7 from the gas 0.56 eV (77%) too low, the 5 splittings on the surface 0.29 eV (31%) too low and the 3 recombinations 0.28 eV (22%) too high. In rev-vdW-DF2, 29 differences between them of over 0.2 eV (0.87 on average) were 58% off, and 86% had the right sign. So rev-vdW-DF2 missed our pass mark (0.2 eV and 25%, with differences under 50% off and 85% right in sign). RPBE met it. Trends between faces are barely tested. No measured case had a halogen, a precursor or a large ligand, or was on Mo or a silicide.", "That check is of clean faces. Among spectators only two values were checked, water's binding among O on Ru and CO's barrier to burning among O on Rh (with 0.44 of a layer, against the measured 0.5), and the mean absolute error was 0.18 eV (20% of the mean size) in rev-vdW-DF2, 0.33 (37%) in r²SCAN+rVV10, 0.18 (21%) in optB88-vdW and 0.27 (30%) in RPBE. These are too few for a pass.", "A lower arrangement may exist. A fragment that is no step's reactant has seldom had such a start.", "Of 161 random states and tops on covered faces, a search twice as long from another seed found one lower by over 0.1 eV for 29 (18%), by 1.12 eV at most, and only a higher one for 25. It found one for 1 of the 2 that had none.", "In 14 random cases with no spin in the narrower cells, VASP's r²SCAN+rVV10 gave the saddles' heights over their two ends within 0.008 eV of this program's on average (1.0% of their mean size), and 0.04 eV at worst."], "outcome": "The top is a saddle that was converged on DFT's forces, with a negative curvature along its mode. DFT relaxations from its two sides gave the structures before and after it. Those could stop at 0.05 eV/Å, so either may be a shelf and no true minimum.", "top_above_the_reactants_eV": {"covered": {"rev-vdW-DF2": 0.04, "r²SCAN+rVV10": 0.03, "optB88-vdW": 0.05, "RPBE": 0.05, "range": "0.02 eV, of values near zero (0.02 eV without RPBE)"}, "clean": {"rev-vdW-DF2": 0.07, "r²SCAN+rVV10": 0.05, "optB88-vdW": 0.09, "RPBE": 0.07}}, "top_above_the_free_molecule_eV": {"covered": {"rev-vdW-DF2": -0.39, "r²SCAN+rVV10": -0.5, "optB88-vdW": -0.33, "RPBE": -0.11, "range": "0.39 eV, 117% of their mean size (0.17 eV without RPBE)", "signs": "agree"}, "clean": {"rev-vdW-DF2": -0.33, "r²SCAN+rVV10": -0.45, "optB88-vdW": -0.27, "RPBE": -0.14}}, "top_above_the_products_eV": {"covered": {"rev-vdW-DF2": 0.98, "r²SCAN+rVV10": 1.05, "optB88-vdW": 0.97, "RPBE": 0.92, "range": "0.13 eV, 13% of their mean size (0.08 eV without RPBE)"}, "clean": {"rev-vdW-DF2": 1.08, "r²SCAN+rVV10": 1.18, "optB88-vdW": 1.08, "RPBE": 1.02}}, "reaction_energy_eV": {"covered": {"rev-vdW-DF2": -0.94, "r²SCAN+rVV10": -1.02, "optB88-vdW": -0.92, "RPBE": -0.88, "range": "0.14 eV, 15% of their mean size (0.10 eV without RPBE)", "signs": "agree"}, "clean": {"rev-vdW-DF2": -1.01, "r²SCAN+rVV10": -1.13, "optB88-vdW": -0.99, "RPBE": -0.95}}, "rise_of_the_top_from_the_clean_face_eV": {"rev-vdW-DF2": -0.05, "r²SCAN+rVV10": -0.05, "optB88-vdW": -0.06, "RPBE": 0.03, "range": "0.09 eV, of values near zero (0.01 eV without RPBE)", "signs": "too near zero to tell"}, "entrance": "PET-MAD pressed the molecule through the layer onto the slab and lifted it off in several ways, and DFT relaxed only the highest point of the lowest one or two, with the height of its centre held and springs that keep its bonds from stretching far, which can raise it. A point whose layer then moved by over 0.8 Å is passed over, so the easiest way in may be lower. It lay 4.8 Å from the slab, and at -0.05 eV against the free molecule in rev-vdW-DF2. So no clear barrier over the gas was seen, but the potential may hide one further in. The layer moved by up to 0.8 Å in that relaxation, so a point further in may lie higher.", "rates": {"about": "By transition-state theory, at kT/h over the highest in free energy of the top and the two sides, with no tunnelling, diffusion or count of equivalent paths. Where two fragments meet, a constant is per site, and is to be multiplied by both coverages. The adsorbate's atoms vibrate harmonically on a rigid slab, with imaginary modes and those under 50 cm⁻¹ raised to that, which understates the entropy of what is loosely bound. They leave out the layer's own vibrations and the entropy of its arrangements.", "°C": [200, 300, 400], "forward": "In every method its free energy only falls, so it's at the theory's ceiling of kT/h, about 1e13 per s.", "backward": {"rev-vdW-DF2_zero_point_change_to_the_top_eV": -0.05, "rev-vdW-DF2_prefactor_over_the_top_at_300_°C_per_s": "2.9e+13", "log10_rate_constant_per_s": {"rev-vdW-DF2": [3.1, 5.1, 6.4], "r²SCAN+rVV10": [2.3, 4.4, 5.9], "optB88-vdW": [3.4, 5.3, 6.6], "RPBE": [3.9, 5.7, 7.0], "range": [1.6, 1.3, 1.1], "range_without_RPBE": [1.1, 0.9, 0.7]}}, "from_the_gas": {"about": "Of an ideal gas that is trapped at every collision, and then either leaves or takes this step, on 15 sites a nm². It assumes a free way to where the path begins, which may be a ready hole in the layer, so the real chance may be orders of magnitude lower.", "collisions_per_site_and_s_at_10_Pa": [57000.0, 52000.0, 48000.0], "log10_chance_per_collision_if_the_way_in_is_free": {"rev-vdW-DF2": [0.0, 0.0, 0.0], "r²SCAN+rVV10": [0.0, 0.0, 0.0], "optB88-vdW": [0.0, 0.0, 0.0], "RPBE": [-0.4, -0.5, -0.5], "range": [0.4, 0.5, 0.5], "range_without_RPBE": [0.0, 0.0, 0.0]}}}, "in_rev-vdW-DF2": {"apart": {"H2*": "H to 1 Mo (×2)", "H*": "H to 3 Mo"}, "along_the_path": {"before": {"eV_against_the_top_on_the_structures_mesh": -0.03, "parting_H1–H2_Å": 0.9, "bonded": "H to 1 Mo (×2)"}, "top": {"eV_against_the_top_on_the_structures_mesh": 0.0, "parting_H1–H2_Å": 1.08, "bonded": "H to 1 Mo (×2)"}, "after": {"eV_against_the_top_on_the_structures_mesh": -0.95, "parting_H1–H2_Å": 3.02, "bonded": "H to 3 Mo (×2)"}}, "at_the_top": {"bonds_to_the_slab_Å": {"H1–Mo(s)": [1.82], "H2–Mo(s)": [1.81]}, "bader_charge_e": -0.37, "bader_charges_e": {"H1": -0.18, "H2": -0.19}, "work_function_eV": {"the_layer_alone": 3.6, "with_it": 3.62}, "wavenumbers_cm-1": "798i 244 304 464 1572 1679", "to_the_nearest_spectators_Å": ["H1–H(l) 2.61", "H2–H(l) 2.64", "H2–H(l) 2.67"], "structure_Å": "H1 0.00 0.00 1.49; H2 -0.63 0.85 1.71; Mo(s) -0.48 0.75 -0.09; H(l) -0.42 -2.39 2.46; H(l) -3.23 1.06 2.13; H(l) 0.36 3.20 2.51"}}, "notes": ["Some of the clean face's values are from a cell of another width."], "doubts": ["Some of these results are doubtful; see the notes after them."], "notes_on_the_results": {"doubts": ["On PET-MAD 17 of 40 starts of H2* on the clean face broke up, so it may split as it lands. Its state is only the lowest that stayed whole."]}, "run_times": ["a search for a fragment's layers with the learned potential PET-MAD (172 atoms): 2,164 s on 16 vCPUs (Intel Xeon).", "anneals by molecular dynamics, and relaxations with a learned potential, and not DFT (148 atoms): 119 s on one shared H100.", "relaxations with a learned potential, and not DFT (148 atoms): 5 s on one shared H100.", "rev-vdW-DF2 relaxation of a slab in our DFT code, 4 runs (148 atoms): 185 to 379 s each on 16 vCPUs (AMD EPYC).", "rev-vdW-DF2 single point on a slab in our DFT code, with a search for lower electronic states, 4 runs (148 to 150 atoms): 94 to 548 s each on 16 vCPUs (AMD EPYC, Intel Xeon).", "a search for a fragment's poses with the learned potential PET-MAD (102 atoms): 205 s on 16 vCPUs (AMD EPYC).", "a search for a step's saddles with the learned potential PET-MAD, 2 runs (102 to 150 atoms): 354 to 1,536 s each on 16 vCPUs (AMD EPYC).", "a search for a fragment's poses among spectators with the learned potential PET-MAD (150 atoms): 743 s on 16 vCPUs (AMD EPYC).", "rev-vdW-DF2 search for a saddle and its ends in our DFT code, with the learned potential PET-MAD choosing the steps (150 atoms): 3,439 s on 16 vCPUs (Intel Xeon).", "r²SCAN+rVV10 single point on a slab in our DFT code, with a search for lower electronic states, 2 runs (148 to 150 atoms): 283 to 537 s each on 16 vCPUs (AMD EPYC, Intel Xeon).", "optB88-vdW single point on a slab in our DFT code, with a search for lower electronic states, 2 runs (148 to 150 atoms): 154 to 237 s each on 16 vCPUs (AMD EPYC, Intel Xeon).", "RPBE single point on a slab in our DFT code, with a search for lower electronic states, 2 runs (148 to 150 atoms): 88 to 102 s each on 16 vCPUs (AMD EPYC, Intel Xeon).", "rev-vdW-DF2 force constants of an adsorbate by finite differences in our DFT code (150 atoms): 589 s on 16 vCPUs (Intel Xeon)."]}